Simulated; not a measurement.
{"formula": "InAlTe3", "space_group": "Cc", "property": "point defect", "of": {"defect": "interstitial Te"}, "method": {"name": "r²SCAN+rVV10 supercell at one k-point, searched from several starting structures in PBEsol, corrected for its size, and set against HSE06's band edges", "program": "VASP 6.6.1, with our DFT code for the band edges and the permittivity, and pydefect 0.10.1 for the correction"}, "notes": ["Charges from +2 to −2 were calculated, in a supercell of 50 atoms whose images lie 11.8 Å apart. There, at one mean-value k-point, away from Γ, VASP relaxed 16 defect structures with PBEsol, and then, with r²SCAN+rVV10, the best at each charge that the defect held. A relaxation stops, often at its first step in the second functional, once it is predicted to gain under 4 meV more in the first or 8 meV in the second, and that gain is counted. One that runs out of steps may have up to 50 meV left. The size correction (after Kumagai and Oba) uses a static permittivity of 10.4 to 13.3 by axis.", "The remaining notes are on the crystal's structure and ground state.", "The gap in r²SCAN+rVV10 is typically 20 to 30% too narrow, by our tests.", "With spin–orbit coupling a gap in r²SCAN+rVV10 is usually too narrow, so it needn't be nearer the real one than the gap without."], "values": {"host_band_gap_eV": 1.6, "stable_charges": [2, 1, 0, -2], "transition_levels": [{"charges": "+2/+1", "above_valence_band_eV": 0.11, "below_conduction_band_eV": 1.49}, {"charges": "+1/0", "above_valence_band_eV": 0.23, "below_conduction_band_eV": 1.38}, {"charges": "0/-2", "above_valence_band_eV": 1.55, "below_conduction_band_eV": 0.06}], "formation_energy_with_fermi_level_at_valence_band_top_eV": {"+2": 0.93, "+1": 1.04, "0": 1.26, "-1": 3.11, "-2": 4.36}, "formation_energy_with_fermi_level_in_mid_gap_eV": 1.26, "growth_for_these_energies": {"favours_the_defect": "most", "chemical_potentials_from_elements_at_0_K_eV": {"Te": -0.02}, "in_equilibrium_with": ["solid In₂Te₃ from our own calculations", "solid Al₂Te₅ from the Materials Project"]}, "opposite_growth": {"chemical_potentials_from_elements_at_0_K_eV": {"Te": -0.36}, "in_equilibrium_with": ["solid Al₂Te₃ from the Materials Project", "solid InTe (structure by analogy)"], "adds_to_formation_energy_eV": 0.34}, "unpaired_electrons": {"+2": 0, "+1": 1, "0": 0, "-2": 0}, "capture_of_a_carrier": {"charge_before": -2, "captures": "hole", "zero_phonon_line_eV": 1.25, "relaxation_energy_eV": 0.77, "mean_phonon_energy_meV": null, "huang_rhys_factor": null, "classical_barrier_to_nonradiative_capture_eV": null, "emission_peak_if_radiative_eV": 0.49, "emission_width_at_300_K_eV": 0.47}}, "structure": {"cell": {"a": 7.405, "b": 13.027, "c": 7.349, "beta": 106.73}, "sites": [["In", "4a", 0, 0.2481, 0], ["Al", "4a", 0.0296, 0.4167, 0.5079], ["Te", "4a", 0.3629, 0.0712, 0.6335], ["Te", "4a", 0.3873, 0.4259, 0.6466], ["Te", "4a", 0.4001, 0.2603, 0.0996]], "relaxed_in": "r²SCAN+rVV10", "starting_structure": "a calculated one, made by putting other elements into a structure from the Materials Project or the Crystallography Open Database and relaxing it with the learned potential PET-OMat"}, "ground_state": {"method": "r²SCAN+rVV10", "program": "our DFT code", "energy_above_hull_meV_per_atom": 0, "magnetic_order": "none"}, "notes_on_the_results": {"notes": ["Aligned by the mean electrostatic potential, HSE06's valence-band top lies 0.24 eV below r²SCAN+rVV10's, and its conduction-band bottom 0.17 eV above r²SCAN+rVV10's, whose gap is 1.20 eV with the supercell's settings. These values leave out spin–orbit coupling, which narrows the ground state's gap by 0.14 eV. Unless it is said below, a deep level stays put while those edges move, so its depth changes by that edge's shift.", "The level (0/−2) takes more than one electron at once (negative U), and there the charge −1 lies 0.30 eV higher.", "At a charge of −2, it has 1 Al at 2.68 Å and 2 In at 2.74 to 2.77 Å, and one Te atom has moved 1.3 Å away from it. At a charge of 0, it has 1 Al at 2.69 Å, 2 Te at 2.96 Å and 1 In at 3.36 Å, and 2 Te atoms have moved 0.9 to 1.0 Å away from it. At a charge of +1, with one unpaired electron and 51% of the atoms' spin on one Te, it has 1 Al at 2.86 Å and 3 Te at 2.92 to 3.25 Å, and 2 Te atoms have moved 0.8 to 1.0 Å away from it. At a charge of +2, it has 4 Te at 2.90 to 3.11 Å and 1 Al at 3.50 Å, and 2 Te atoms have moved 1.0 to 1.1 Å off their sites.", "From its element at 0 K, whatever else that would form, it costs 0.02 eV less.", "At a charge of −2 the defect can capture a hole from the valence-band top, which frees 1.25 eV. The atoms then rearrange, by 49.8 amu^½ Å in mass-weighted distance, and give 0.77 eV to phonons, so the emission peaks at 0.49 eV. Of that relaxation, 0.03 eV is the correction for the cell's size, mostly for the ions' polarisation beyond it. The motion and its forces are only those within the cell. An atom moves by 1.5 Å or more, so that distance is too long if a like site lies nearer. By the forces that set off that motion, the phonons' mean energy is 8 meV, and so the Huang–Rhys factor is 96. That makes the band 0.18 eV wide at half its height in the cold, and 0.47 eV at 300 K. The two states' parabolas cross 0.08 eV up, which is the classical barrier to capture without light. Any error in HSE06's gap passes into these energies. This capture is at the level (−1/−2), 1.25 eV above the valence-band top and 0.35 eV below the conduction-band bottom. That isn't among the levels above, since the state at a charge of −1 misses being stable by 0.30 eV where it comes nearest. In that state, with one unpaired electron and 50% of the atoms' spin on one In and one Te, it has 1 Al at 2.68 Å, 2 Te at 2.94 to 3.02 Å and 1 In at 3.13 Å, and 2 Te atoms have moved 1.0 Å away from it. One pair of parabolas doesn't describe so long a move, so the phonons' energy, the Huang–Rhys factor and the barrier can't be trusted. In our tests in GaN, this method's emission peaks were 0.15 to 0.9 eV too low.", "At a charge of +2 at least one starting structure didn't settle, or rearranged the whole cell, and is left out. That near the valence-band top, and at so high a charge, (+2/+1) may not lie in the gap at all, given the error of the correction for the cell's size. That near the conduction-band bottom, and at so high a charge, (0/−2) may not lie in the gap at all, given the error of the correction for the cell's size.", "The level (+2/+1) lies inside r²SCAN's own valence band, and would leave the gap if it moved with that edge to HSE06's. The level (+1/0) lies inside r²SCAN's own valence band, and would leave the gap if it moved with that edge to HSE06's. The level (0/−2) lies inside r²SCAN's own conduction band, and would leave the gap if it moved with that edge to HSE06's. The charge +1 is stable by only 0.06 eV, which is within this method's error, so it may not be stable at all. Each charge's spin was chosen at a k-point that splits degenerate levels, and in PBEsol unless another came close there, so a higher one may be the true one. Only its likeliest places were calculated, so a lower one may have been missed. Only the nearest neighbours are listed, so longer bonds may be left out."], "on_the_method": {"known_error": "This sort of defect wasn't checked systematically, but donors' levels deeper than 0.1 eV were 0.4 eV from measured ones on average, and anion vacancies' 0.6 eV; formation energies were 0.5 eV off for Schottky and Frenkel pairs, nearly all in halides, and a like calculation of neutral oxygen vacancies was 0.8 eV off."}}, "run_times": {"this_property": ["Our DFT code, r²SCAN single point, 2 runs (10 atoms): 8 s (3×3×3 k-mesh) and 29 s (5×5×5 k-mesh) on 4 vCPUs (Intel Xeon 6975P-C).", "Our DFT code, r²SCAN single point with band energies, 2 runs (10 atoms, 3×3×3 k-mesh): 10 s (bands at 26 k-points) and 93 s (bands at 79 k-points) on 4 vCPUs (AMD EPYC).", "Our DFT code, r²SCAN single point with band energies (10 atoms, 3×3×3 k-mesh, bands at 17 k-points): 6 s on 16 vCPUs (Intel Xeon).", "Our DFT code, HSE06 single point with band energies (10 atoms, 45 k-points, bands at 4 k-points): 2.6 min on 16 vCPUs (AMD EPYC).", "Our DFT code, r²SCAN single point with band energies (10 atoms, 4×4×4 k-mesh, bands at 4 k-points): 19 s on 4 vCPUs (AMD EPYC).", "Our DFT code, r²SCAN DFPT Γ-point phonons, permittivity and Born charges with their ground state (10 atoms, 45 k-points, 5×5×5 k-mesh for the density and further k-points of its own for the field's response): 2.6 min on 16 vCPUs (AMD EPYC).", "pydefect, finite-size charge corrections, 17 runs: 2 to 3 s each on 4 vCPUs (AMD EPYC), summing to 50 s.", "Its runs, timed or not, include those on the perfect crystal, and any on an element, but not those behind its hull of competing phases."]}}